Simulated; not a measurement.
{"material": "amorphous Al₀.₈Nd₀.₂O₁.₅ on 4H-SiC", "family": "amorphous insulators on GaN and silicon carbide", "design": {"channel": "4H-SiC", "host": "Al", "guest": "Nd", "share": 0.2, "nitrogen": 0}, "what": "one cell of amorphous Al₀.₈Nd₀.₂O₁.₅", "formula": "Al37Nd9O69", "method": "Quenched from the melt with the learned potential PET-MAD, which also gave the vibrations, and relaxed with its cell in r²SCAN (our DFT code). The gap with vibrations is from one snapshot, so its difference from the gap at rest is noisy. A gap is at Γ. It passes over one filled level for every 20 anions, and up to as many empty ones that are spread over fewer than ten atoms. Our DFT code is version 0.2.0, and VASP is version 6.6.1, in our patched build r10. PET-MAD gives forces in two ways, as the gradient of its energy and by a quicker direct prediction, which needn't agree with it. This cell was quenched with the gradient, and the glasses in the method's own check against measurements with the direct forces. The optical permittivity is from r²SCAN in VASP.", "check_against_measurements": {"summary": "Barriers for holes were compared with 18 photoemission values from three groups, mostly of simple oxides on GaN. A change of insulator within one group's values was 0.63 eV off, against 1.03 eV for predicting no change, but among the metal oxides alone it was hardly better than predicting no change. Barriers for electrons failed the same check (1.6 eV off, no better than no change), and oxynitrides, the interface's own dipole and the other properties are unchecked.", "properties": {"barrier for holes": {"bar": "missed, with an error in a change of 0.63 eV, where 0.5 was allowed and predicting no change gives 1.03", "least_change_taken_as_resolved": "0.65 eV"}}, "failed": {"barrier for electrons": "an error in a change of 1.63 eV, against a bar of 0.50 and 1.60 for predicting no change"}}, "known_limit": "Against 12 measured cases on GaN and SiC, ten of this method's conduction edges were within about 0.8 eV, as often high as low. MgO's was about 3 eV too low, and that of an oxide of Al and Ti 1.5 eV too high. So a change in the barrier for electrons between insulators was no better than predicting none. Where our DFT code holds a lanthanide's 4f shell in the core, it uses pslibrary's PAW files with an added f projector. That projector was set by agreement with VASP, so a repeat in VASP isn't wholly independent.", "caveats": ["The learned potential treated Nd as La. DFT has Nd with its 4f shell in the core, so the edges leave out any 4f levels.", "By our own rule, a cell is partly crystallised if its cations' strongest Bragg peak is over half a perfect crystal's. Glassy ones have 0.15 to 0.4 of it, and some lie between.", "The hybrid's gaps of these glasses can miss those of real films by about 2 eV either way. Silica's is 9.9 eV against a measured 8.9 (Afanas'ev and Stesmans, 2000), and MgO's barriers on GaN are 2.3 eV for holes and 0.1 for electrons, against a measured 1.2 and 2.8 (Supardan and colleagues, 2019)."], "quench_ps": 13.8, "partly_crystallised": false, "density_g_cm3": 3.883, "optical_permittivity_zz": 2.936, "gap_ev": {"r2scan": 3.827, "hse06": 4.837, "dielectric_dependent_pbe0": 6.418, "dielectric_dependent_pbe0_with_vibrations": 6.072}, "cations": {"Al": {"anions_around": 4.378, "median_bond_angstrom": 1.785}, "Nd": {"anions_around": 6.444, "median_bond_angstrom": 2.41}}, "largest_force_left_ev_angstrom": 0.035, "structure_from_learned_potential": {"lattice_angstrom": [[11.376, 0.0, 0.0], [0.0, 11.376, 0.0], [0.0, 0.0, 11.376]], "sites_fractional": [["O", 0.6976, 0.5055, 0.9565], ["Al", 0.3109, 0.8369, 0.0521], ["Al", 0.0216, 0.7883, 0.6114], ["O", 0.2913, 0.49, 0.7422], ["O", 0.3246, 0.2486, 0.1534], ["O", 0.8965, 0.4374, 0.6233], ["O", 0.3295, 0.2639, 0.7633], ["Al", 0.0908, 0.4472, 0.2856], ["O", 0.3322, 0.0821, 0.5605], ["O", 0.8227, 0.5402, 0.1319], ["O", 0.7613, 0.0791, 0.2464], ["O", 0.002, 0.0051, 0.0657], ["O", 0.6459, 0.549, 0.6924], ["O", 0.0672, 0.5893, 0.2206], ["O", 0.8082, 0.6809, 0.8463], ["Al", 0.3427, 0.4417, 0.454], ["Nd", 0.2493, 0.8975, 0.717], ["O", 0.1342, 0.2228, 0.6106], ["O", 0.5193, 0.2151, 0.5594], ["Nd", 0.2174, 0.7982, 0.3673], ["Al", 0.7206, 0.1663, 0.093], ["Al", 0.6086, 0.0361, 0.254], ["Al", 0.7802, 0.3781, 0.006], ["Nd", 0.5323, 0.7169, 0.5569], ["Al", 0.4669, 0.2527, 0.0939], ["O", 0.722, 0.5499, 0.4732], ["Al", 0.6018, 0.5139, 0.8341], ["Al", 0.6556, 0.1761, 0.6205], ["Al", 0.7977, 0.6249, 0.9983], ["O", 0.7911, 0.301, 0.1467], ["O", 0.5612, 0.6367, 0.2128], ["O", 0.096, 0.3343, 0.7927], ["O", 0.2624, 0.879, 0.2035], ["O", 0.7343, 0.9226, 0.7417], ["O", 0.9723, 0.6762, 0.0085], ["Al", 0.2031, 0.3386, 0.0549], ["O", 0.5752, 0.8178, 0.8306], ["O", 0.2369, 0.6863, 0.0819], ["O", 0.0155, 0.9225, 0.3058], ["Al", 0.0019, 0.9816, 0.445], ["O", 0.0435, 0.8165, 0.7586], ["Al", 0.5752, 0.2321, 0.8655], ["O", 0.5714, 0.1484, 0.152], ["O", 0.4269, 0.9956, 0.7946], ["Al", 0.1796, 0.1219, 0.5005], ["O", 0.7253, 0.3096, 0.6314], ["O", 0.6243, 0.8904, 0.2195], ["O", 0.9254, 0.9025, 0.5545], ["Al", 0.2008, 0.3633, 0.6695], ["Al", 0.4468, 0.9916, 0.4922], ["Al", 0.9136, 0.5759, 0.25], ["Al", 0.5873, 0.7698, 0.1349], ["O", 0.1307, 0.3281, 0.199], ["O", 0.4791, 0.5929, 0.8884], ["O", 0.78, 0.0492, 0.0145], ["Al", 0.9594, 0.7329, 0.8589], ["O", 0.5255, 0.3916, 0.1313], ["Al", 0.1031, 0.6163, 0.069], ["Al", 0.5729, 0.9642, 0.7519], ["O", 0.6123, 0.1264, 0.7605], ["O", 0.1493, 0.2106, 0.9962], ["Nd", 0.1681, 0.0633, 0.1594], ["Nd", 0.8564, 0.2362, 0.3365], ["O", 0.8997, 0.3862, 0.9172], ["O", 0.5293, 0.3746, 0.8204], ["Al", 0.0296, 0.4491, 0.8798], ["Al", 0.3736, 0.3978, 0.8339], ["O", 0.9699, 0.1196, 0.8312], ["O", 0.2298, 0.4418, 0.3502], ["O", 0.686, 0.2587, 0.9646], ["O", 0.7616, 0.0832, 0.5582], ["O", 0.2214, 0.1668, 0.3596], ["Al", 0.7414, 0.4624, 0.6056], ["O", 0.4219, 0.3375, 0.3601], ["Al", 0.8111, 0.68, 0.4668], ["O", 0.3288, 0.3988, 0.9805], ["Al", 0.529, 0.2337, 0.4049], ["O", 0.4541, 0.1853, 0.9512], ["O", 0.4581, 0.7751, 0.0507], ["Nd", 0.4104, 0.5645, 0.083], ["O", 0.9362, 0.6658, 0.5651], ["O", 0.7137, 0.7554, 0.0388], ["O", 0.5165, 0.077, 0.3747], ["Nd", 0.8571, 0.8964, 0.1649], ["O", 0.14, 0.4952, 0.5934], ["Al", 0.913, 0.022, 0.9389], ["O", 0.3671, 0.5815, 0.5072], ["O", 0.3914, 0.8536, 0.4534], ["Al", 0.113, 0.1815, 0.8529], ["O", 0.0189, 0.5809, 0.7936], ["Al", 0.4381, 0.7407, 0.8543], ["O", 0.3166, 0.3393, 0.5599], ["O", 0.9425, 0.4422, 0.3312], ["O", 0.1157, 0.4726, 0.0086], ["O", 0.6661, 0.2913, 0.3752], ["O", 0.3824, 0.7173, 0.6992], ["Al", 0.3789, 0.2149, 0.6267], ["Al", 0.7678, 0.9283, 0.5902], ["Al", 0.7352, 0.8193, 0.8665], ["Al", 0.3494, 0.0752, 0.9012], ["O", 0.1456, 0.9652, 0.5043], ["Al", 0.2687, 0.6083, 0.6355], ["O", 0.8805, 0.8719, 0.9152], ["O", 0.5531, 0.9455, 0.5962], ["Nd", 0.9269, 0.2288, 0.6577], ["O", 0.1681, 0.7306, 0.5817], ["O", 0.8556, 0.696, 0.3204], ["O", 0.2129, 0.071, 0.82], ["Nd", 0.6584, 0.468, 0.26], ["Al", 0.002, 0.5443, 0.6409], ["O", 0.301, 0.8032, 0.894], ["O", 0.3134, 0.9963, 0.0277], ["Al", 0.2726, 0.293, 0.2915], ["O", 0.7231, 0.7972, 0.5152], ["O", 0.9895, 0.1341, 0.4568]]}, "structure_after_r2scan": {"lattice_angstrom": [[11.558, 0.108, 0.282], [0.108, 10.901, 0.329], [0.282, 0.329, 11.558]], "sites_fractional": [["O", 0.6989, 0.5012, 0.9645], ["Al", 0.3047, 0.8362, 0.0548], ["Al", 0.0435, 0.8215, 0.5894], ["O", 0.302, 0.4854, 0.7422], ["O", 0.3214, 0.224, 0.1608], ["O", 0.9081, 0.4572, 0.6342], ["O", 0.3287, 0.2527, 0.7828], ["Al", 0.0818, 0.4413, 0.2885], ["O", 0.3297, 0.0591, 0.5642], ["O", 0.8126, 0.5617, 0.1422], ["O", 0.7414, 0.0793, 0.2555], ["O", 0.0105, 0.9701, 0.0666], ["O", 0.6528, 0.5561, 0.6971], ["O", 0.0576, 0.5843, 0.2101], ["O", 0.8086, 0.6795, 0.842], ["Al", 0.3235, 0.428, 0.4619], ["Nd", 0.2448, 0.8937, 0.7255], ["O", 0.1389, 0.2113, 0.627], ["O", 0.5176, 0.2037, 0.5672], ["Nd", 0.2678, 0.7529, 0.375], ["Al", 0.7167, 0.1568, 0.1007], ["Al", 0.5969, 0.0255, 0.26], ["Al", 0.7819, 0.3632, 0.9918], ["Nd", 0.5555, 0.7055, 0.551], ["Al", 0.4577, 0.237, 0.0921], ["O", 0.741, 0.5683, 0.481], ["Al", 0.6094, 0.5138, 0.8408], ["Al", 0.6602, 0.1881, 0.6121], ["Al", 0.7989, 0.6302, 0.9977], ["O", 0.7822, 0.2988, 0.1386], ["O", 0.5487, 0.6259, 0.209], ["O", 0.0991, 0.3352, 0.7967], ["O", 0.2423, 0.8648, 0.2122], ["O", 0.7264, 0.9171, 0.7247], ["O", 0.9707, 0.675, 0.9921], ["Al", 0.1975, 0.3397, 0.0524], ["O", 0.5658, 0.8332, 0.8383], ["O", 0.2331, 0.6805, 0.0722], ["O", 0.9739, 0.0252, 0.3067], ["Al", 0.9926, 0.0238, 0.4537], ["O", 0.05, 0.8295, 0.7402], ["Al", 0.5825, 0.2223, 0.8671], ["O", 0.5658, 0.1332, 0.1463], ["O", 0.4228, 0.0371, 0.7654], ["Al", 0.1912, 0.1188, 0.5155], ["O", 0.7405, 0.3167, 0.622], ["O", 0.6253, 0.8766, 0.2265], ["O", 0.9181, 0.9164, 0.546], ["Al", 0.2121, 0.3527, 0.6807], ["Al", 0.4487, 0.9775, 0.4928], ["Al", 0.9068, 0.5789, 0.2508], ["Al", 0.5832, 0.7691, 0.1325], ["O", 0.1389, 0.3309, 0.1991], ["O", 0.485, 0.5942, 0.8913], ["O", 0.7935, 0.0378, 0.0385], ["Al", 0.9572, 0.7404, 0.8421], ["O", 0.5145, 0.3804, 0.1198], ["Al", 0.0972, 0.6185, 0.0608], ["Al", 0.5696, 0.9684, 0.7405], ["O", 0.6255, 0.1272, 0.7556], ["O", 0.147, 0.2066, 0.002], ["Nd", 0.1588, 0.056, 0.1653], ["Nd", 0.8359, 0.225, 0.3523], ["O", 0.9022, 0.3908, 0.9083], ["O", 0.5349, 0.373, 0.8236], ["Al", 0.0318, 0.4576, 0.8754], ["Al", 0.3796, 0.3919, 0.8395], ["O", 0.9666, 0.1255, 0.8478], ["O", 0.2132, 0.4378, 0.3604], ["O", 0.694, 0.2419, 0.957], ["O", 0.7413, 0.0878, 0.5278], ["O", 0.2073, 0.159, 0.3693], ["Al", 0.7576, 0.4763, 0.6098], ["O", 0.4044, 0.3303, 0.3606], ["Al", 0.8339, 0.6967, 0.4643], ["O", 0.3281, 0.3959, 0.984], ["Al", 0.5169, 0.2339, 0.4138], ["O", 0.4587, 0.1752, 0.9515], ["O", 0.4487, 0.7801, 0.0699], ["Nd", 0.4092, 0.565, 0.0781], ["O", 0.9663, 0.6859, 0.5463], ["O", 0.7017, 0.7603, 0.0239], ["O", 0.5073, 0.0759, 0.3774], ["Nd", 0.8565, 0.9101, 0.1972], ["O", 0.1576, 0.4924, 0.595], ["Al", 0.9187, 0.0094, 0.9506], ["O", 0.369, 0.5749, 0.4969], ["O", 0.4188, 0.8374, 0.4378], ["Al", 0.1068, 0.1768, 0.8649], ["O", 0.0295, 0.5925, 0.7821], ["Al", 0.4414, 0.7406, 0.8381], ["O", 0.3249, 0.3162, 0.5741], ["O", 0.9324, 0.4327, 0.3294], ["O", 0.1118, 0.4724, 0.9998], ["O", 0.6484, 0.3014, 0.3777], ["O", 0.3935, 0.716, 0.692], ["Al", 0.3864, 0.1766, 0.6562], ["Al", 0.7663, 0.9341, 0.5777], ["Al", 0.7311, 0.8235, 0.8616], ["Al", 0.3405, 0.0873, 0.8954], ["O", 0.1246, 0.9656, 0.5143], ["Al", 0.2838, 0.6076, 0.6333], ["O", 0.8754, 0.8788, 0.8885], ["O", 0.5435, 0.9252, 0.5976], ["Nd", 0.9383, 0.247, 0.6738], ["O", 0.1906, 0.7378, 0.5761], ["O", 0.8784, 0.7159, 0.3177], ["O", 0.2045, 0.0615, 0.8271], ["Nd", 0.6501, 0.4508, 0.228], ["Al", 0.0213, 0.5589, 0.6337], ["O", 0.3138, 0.8089, 0.8911], ["O", 0.3037, 0.9987, 0.0254], ["Al", 0.2682, 0.2847, 0.2912], ["O", 0.7287, 0.8075, 0.5011], ["O", 0.9668, 0.1736, 0.4908]]}, "run_times": ["r²SCAN and HSE06 on the channel's crystal in our DFT code (8 atoms): 8 s on 16 vCPUs (Intel Xeon).", "melt and quench of the insulator on the channel with PET-MAD, 10 runs (290 atoms): 1,314 to 1,888 s each on 16 vCPUs (AMD EPYC).", "r²SCAN relaxation of the stack in our DFT code, 10 runs (386 atoms): 191 to 521 s each on 16 vCPUs (AMD EPYC).", "melt, quench and vibrations of the glass with PET-MAD, on its energy's gradient, 6 runs (115 atoms): 3,627 to 3,780 s each on 4 vCPUs (AMD EPYC).", "r²SCAN relaxation of the glass in our DFT code, 6 runs (115 atoms): 89 to 259 s each on 16 vCPUs (AMD EPYC, Intel Xeon).", "levels of the glass in our DFT code, once with HSE06 and twice with dielectric-dependent PBE0, 6 runs (115 atoms): 187 to 469 s each on 16 vCPUs (AMD EPYC, Intel Xeon)."]}